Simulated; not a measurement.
{"formula": "Cs2Ce2O5", "space_group": "C2/m", "property": "refractive index and optical absorption", "method": {"name": "r²SCAN by independent particles, moved to HSE06's gap, without excitons, local fields, phonons or spin–orbit coupling", "program": "dft", "known_error": "In our tests on 54 crystals with direct gaps over 1.2 eV, it missed the refractive index measured below the gap by 3% on average, while Abbe numbers were about a quarter too high, and absorption near the edge was often only half the measured."}, "notes": ["r²SCAN misplaces the f levels of Ce, so the transitions from or to them are unreliable.", "The onsets share the error of HSE06's gap. In our three tests on gaps that end in an empty f level, HSE06 without spin–orbit coupling lay 0 to 1.1 eV above the measured optical gap.", "Coordinates of k are in the reciprocal axes of the conventional cell.", "The remaining notes are on the crystal's structure and ground state.", "The gap in r²SCAN is typically 20 to 30% too narrow, by our tests."], "caution": "Some of these results are doubtful; see the notes after them.", "values": {"refractive_index_at_long_wavelengths": 1.85, "electronic_permittivity": 3.41, "refractive_index_at_589_nm": 1.9, "refractive_index_at_589_nm_by_polarisation": {"along b": 1.87, "at 44° from a": 1.89, "at 34° from c": 1.95}, "birefringence_at_long_wavelengths": 0.075, "birefringence_at_589_nm": 0.081, "abbe_number": 19, "onset_of_direct_absorption_at_1_per_μm_eV": 3.91, "onset_above_band_gap_eV": 0.09, "onset_of_direct_absorption_at_10_per_μm_eV": 4.06, "direct_absorption_at_589_nm_per_μm": 0, "efficiency_of_an_ideal_solar_cell_0.5_μm_thick_by_direct_absorption_percent": 0.1}, "structure": {"cell": {"a": 13.27, "b": 4.355, "c": 7.466, "beta": 100.33}, "sites": [["Cs", "4i", 0.3902, 0, 0.6424], ["Ce", "4i", 0.1442, 0, 0.8971], ["O", "2a", 0, 0, 0], ["O", "4i", 0.1347, 0, 0.6301], ["O", "4i", 0.3174, 0, 0.0233]], "relaxed_in": "r²SCAN", "starting_structure": "a calculated one from the Alexandria database"}, "ground_state": {"method": "r²SCAN", "program": "dft", "energy_above_hull_meV_per_atom": 97, "magnetic_order": "none"}, "notes_on_the_results": {"notes": ["Every transition is moved up by 1.52 eV, which makes the least direct gap 3.82 eV, as in HSE06. That is also its band gap.", "The transition across r²SCAN's least direct gap, at the zone-boundary point k = (0, 0, 0.5), is forbidden or nearly so: its Kane energy 2|p|²/m is under 0.01 eV. No transition at that point up to 3.0 eV higher has a mean Kane energy of 1 eV.", "The polarisations' onsets lie close together: their spread, from where one reaches 1 per μm to where all do, is 0.05 eV.", "Up to 11 eV, the mean ε₂, smoothed by 0.1 eV, has peaks of 2.8 at 4.6 eV and 3.9 at 10.1 eV.", "Spin–orbit coupling, which is left out, narrows the least direct gap by 0.13 eV, and may move the onsets by as much."]}, "run_times": {"this_property": ["HSE06 single point with band energies (9 atoms, 48 k-points, bands at 1 k-point): 73 s on 16 vCPUs (Intel Xeon).", "r²SCAN single point with independent-particle optics (9 atoms, 80 k-points, 100 bands, k·p interpolation between the k-points): 92 s on 4 vCPUs (Intel Xeon).", "r²SCAN single point with independent-particle optics (9 atoms, 80 k-points, 1 k-point for the optics, 40 empty bands): 32 s on 4 vCPUs (Intel Xeon).", "Together these used 28 vCPU-minutes."]}}